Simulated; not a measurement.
{"formula": "LiIO3", "space_group": "P6_3", "property": "the electronic and static permittivities, Born charges and optical vibrations at Γ", "method": {"name": "the dielectric response, starting from the crystal as relaxed in r²SCAN", "program": "our DFT code", "run_in": "r²SCAN", "as_run": ["Our DFT code calculated the response to a field and the vibrations at Γ by perturbation theory in r²SCAN, for the relaxed crystal."], "by_quantity": ["birefringence: r²SCAN, of the electrons alone, at long wavelengths; in size", "refractive index: r²SCAN, of the electrons alone, at long wavelengths"], "in_general": "Perturbation theory gives the electronic permittivity and, except in most magnets, the Born charges. Where it can't take the ground state's functional, another stands in. Harmonic vibrations give the ions' part. Against measurements, r²SCAN's electronic permittivity was typically 5% off (HSE06's 2%), at worst 31% high or 66% low, and the top frequency 3%. Across 120 crystals, r²SCAN's static permittivity was typically 4% off below 20, and 21% above. Our DFT code gives the electrons' response and force constants. A repeat uses VASP. Our own scripts take slopes where runs give only forces or Berry phases, impose symmetry and sum rules, find the modes, and apply Gonze and Lee's formulas."}, "notes": ["Our DFT code calculated the response to a field and the vibrations at Γ by perturbation theory in r²SCAN, for the relaxed crystal."], "structure": {"cell": {"a": 5.476, "c": 5.144}, "sites": [["Li", "2a", 0, 0, 0], ["I", "2b", "1/3", "2/3", 0.0727], ["O", "6c", 0.0956, 0.7552, 0.2385]], "relaxed_in": "r²SCAN", "starting_structure": "a measured one from the Crystallography Open Database"}, "values": {"electronic_permittivity": 3.44, "static_permittivity": 7.6, "refractive_index": 1.854, "birefringence": 0.13, "lowest_optical_vibration_at_Γ_in_cm⁻¹": 96, "highest_vibration_at_Γ_without_the_longitudinal_shift_in_cm⁻¹": 816, "highest_vibration_at_Γ_with_the_longitudinal_shift_in_cm⁻¹": 840}, "notes_on_the_results": {"notes": ["Electronic permittivity ε∞, with the ions held: 3.59 in the plane of a and b and 3.12 along c, with a mean of 3.44. Well below the gap and above the vibrations, the mean gives a refractive index of 1.854, and the birefringence is 0.130, with the lower index for a field along c.", "Born charges in e, as means over directions: Li +1.32 (principal values +1.08, +1.44 and +1.44), I +3.44 (principal values +2.94, +3.68 and +3.68), O −1.58 (principal values −2.52, −1.32 and −0.92). For a shift and a field along c they are +1.08, +2.94 and −1.34.", "Static permittivity, with the ions free and the cell held: 8.27 in the plane of a and b and 6.25 along c, with a mean of 7.60. Of the 4.16 that the ions add to the mean, 1.26 comes from the vibration at 327 cm⁻¹ (kinetic energy 86% O), 1.08 from that at 344 cm⁻¹ (87% Li) and 0.74 from that at 359 cm⁻¹ (74% O, 13% Li and 13% I). The lowest vibration that adds 0.1 or more is at 174 cm⁻¹ (92% O), and adds 0.33. The polar vibrations' mean frequency, weighted by what each adds and taken over inverse squares, is 314 cm⁻¹. That leaves out those under 174 cm⁻¹, which together add only 0.07.", "Optical vibrations at Γ, without the longitudinal shift, run from 96 to 816 cm⁻¹, and number 27. The lowest one's kinetic energy is 69% I and 27% O, and the highest one's 93% O. With the field that a long polar wave brings, the highest frequency in any direction is 840 cm⁻¹, and that vibration's kinetic energy is 85% O and 13% I."]}, "run_times": {"this_calculation": ["Our DFT code, r²SCAN DFPT Γ-point phonons, permittivity and Born charges with their ground state (10 atoms, 5×5×5 k-mesh): 60 s on 16 vCPUs (AMD EPYC)."]}}